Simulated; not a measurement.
{"formula": "Fe2MnSi", "space_group": "Fm-3m", "property": "relaxed structure and ground state", "method": {"name": "r²SCAN", "program": "VASP 6.6.1", "in_general": "The crystal is relaxed with density functional theory in VASP, a plane-wave PAW code, using r²SCAN, a meta-GGA functional, with spin. DFT starts from a learned potential's guess (PET-MAD or PET-OMat) where that lies near the starting structure, and from the starting structure too where the guess goes far. A few collinear magnetic orders are tried wherever a moment survives, and the relaxation keeps the starting symmetry unless such an order lowers it. All this is at 0 K, for perfectly ordered crystals, without zero-point energy, spin–orbit coupling, a Hubbard U or long-range dispersion forces. VASP gives the energies, forces and stresses, and our own optimiser moves the atoms and the cell, with the stress corrected for the finite cutoff.", "caveats": ["In our tests r²SCAN made most magnetic metals' net moments too large, a few by over half. A weak moment can be several times too large, and even a large one may not be real.", "r²SCAN puts the magnetic metals Cr, Fe and Co too low in energy beside many of their compounds, so one that has been made can seem unstable, most of all where that element is among its competing phases. In our tests, the formation energies of CoSb, Co₂P, Zr₂Co, HfCo₂, FeGe, FeSi and Cr₃Si lay about 0.1 to 0.2 eV per atom above measured ones, but those of Pt's alloys with Cr or Fe (CrPt₃, FePt, FePt₃ and Fe₃Pt) lay about as far below."]}, "notes": ["r²SCAN puts the magnetic metals Cr, Fe and Co too low in energy beside many of their compounds, so one that has been made can seem unstable, most of all where that element is among its competing phases. In our tests, the formation energies of CoSb, Co₂P, Zr₂Co, HfCo₂, FeGe, FeSi and Cr₃Si lay about 0.1 to 0.2 eV per atom above measured ones, but those of Pt's alloys with Cr or Fe (CrPt₃, FePt, FePt₃ and Fe₃Pt) lay about as far below.", "In our tests r²SCAN made most magnetic metals' net moments too large, a few by over half. A weak moment can be several times too large, and even a large one may not be real."], "values": {"volume_Å3_per_atom": 10.77, "density_g_per_cm3": 7.5, "formation_energy_eV_per_atom": -0.179, "cohesive_energy_eV_per_atom": 4.49, "band_gap_eV": 0.0, "magnetic_order": "antiferromagnetic", "net_spin_moment_μB_per_formula_unit": 0.0, "largest_atomic_spin_moment_μB": 2.75}, "structure": {"cell": {"a": 5.565}, "sites": [["Fe", "8c", 0.25, 0.25, 0.25], ["Mn", "4a", 0, 0, 0], ["Si", "4b", 0.5, 0.5, 0.5]], "relaxed_in": "r²SCAN", "starting_structure": "a calculated one from the Materials Project", "before_relaxation": {"space_group": "Fm-3m", "cell": {"a": 5.547}, "sites": [["Fe", "8c", 0.25, 0.25, 0.25], ["Mn", "4a", 0, 0, 0], ["Si", "4b", 0.5, 0.5, 0.5]]}}, "notes_on_the_results": {"notes": ["Relaxed Fe₂MnSi: space group Fm-3m, 4 atoms in the primitive cell, 10.77 Å³ per atom, 7.50 g/cm³", "Neighbours: Fe has 4 Si at 2.41 Å, 4 Mn at 2.41 Å and 6 Fe at 2.78 Å. Mn has 8 Fe at 2.41 Å and 6 Si at 2.78 Å. Si has 8 Fe at 2.41 Å and 6 Mn at 2.78 Å. The shortest Mn–Mn distance is 3.94 Å and Si–Si 3.94 Å.", "Formation energy: −0.179 eV per atom, from ferromagnetic bcc Fe (space group Im-3m), antiferromagnetic δ-Mn (space group Im-3m, lower in r²SCAN than its usual form) and Si (space group Fd-3m).", "Cohesive energy: 4.49 eV per atom, from free atoms. The elements' own are Fe 4.66, Mn 3.23, Si 4.67. These all leave out spin–orbit coupling, which usually lowers a free atom's energy more than a bound one's, and so would probably lower the crystal's cohesive energy by up to about 0.04 eV per atom.", "Magnetism: antiferromagnetic, with no net moment. Spins are opposed in 1/4 of the Fe–Mn pairs at 2.41 Å and in half of the Fe–Fe pairs at 2.78 Å. The moments within atomic spheres, whose radii are about 0.4 of each atom's shortest bond and so grow with it, are Fe ±0.89, Mn ±2.75 μB.", "This is the lowest state found from 13 collinear starts. On the structure relaxed from parallel spins, rougher runs with fewer k-points give the states these energies in meV per Fe or Mn atom, by the share of pairs that are opposed: this order (1/4 of Fe–Mn at 2.40 Å and half of Fe–Fe at 2.77 Å), −43; half of Fe–Mn at 2.40 Å and 2/3 of Fe–Fe at 2.77 Å (1.2 μB on Fe), −13.9; half of Fe–Mn at 2.40 Å and 1/3 of Fe–Fe at 2.77 Å (1.7 μB on Fe), −11.2; parallel (0.1 μB on Fe), 0. With each relaxed and with the full k-points, this state lies 50 meV per Fe or Mn atom below parallel spins. The list leaves out further states, from +2.9 up.", "This order strains the crystal by up to 0.3% and shifts atoms by up to 0.03 Å, which is averaged out in the structure above.", "Band gap (r²SCAN): none, so it is a metal. The density of states at the Fermi level, averaged over about 0.1 eV, is 0.58 per eV per atom."]}, "run_times": {"this_calculation": ["VASP, r²SCAN single point, 15 runs (light settings): from 38 s (4 atoms, 8×8×8 k-mesh) to 54 min (8 atoms, 256 k-points, spin-polarised) on 4 vCPUs, summing to 1.8 h.", "VASP, r²SCAN single point, 4 runs (8 atoms, spin-polarised): from 7.5 min (540 k-points) to 15 min (1,372 k-points) on 16 vCPUs, summing to 42 min.", "The learned potential PET-OMat, finite-difference Hessian to precondition DFT's relaxation, 9 runs: from 7 s (4 atoms) to 9 s (8 atoms) on 4 vCPUs (Intel Xeon), summing to 74 s.", "VASP, r²SCAN relaxation (4 atoms, 432 k-points, spin-polarised, 2 steps): 13 min on 4 vCPUs (AMD EPYC).", "VASP, r²SCAN relaxation, 7 runs (spin-polarised): from 3.2 min (4 atoms, 14×14×14 k-mesh, 2 steps) to 21 min (8 atoms, 192 k-points, 5 steps) on 16 vCPUs (AMD EPYC), summing to 81 min.", "VASP, r²SCAN relaxation (8 atoms, 1,372 k-points, spin-polarised, 3 steps): 20 min on 32 vCPUs (AMD EPYC).", "VASP, r²SCAN single point with band energies (8 atoms, 1,372 k-points, bands at 150 k-points, spin-polarised): 17 min on 16 vCPUs (AMD EPYC).", "Together these used 56 vCPU-hours."]}}